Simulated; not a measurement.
{"formula": "MgNiSi", "space_group": "Pnma", "property": "band gap", "method": {"name": "HSE06, without phonons or spin–orbit coupling", "program": "dft", "known_error": "In our tests HSE06 closed several narrow gaps, of up to 0.3 eV, and an optical one of 0.75 eV. A zero can also be false where the real crystal has a lower symmetry."}, "values": {"band_gap_eV": 0.0}, "structure": {"cell": {"a": 6.351, "b": 3.957, "c": 6.715}, "sites": [["Mg", "4c", 0.0049, 0.25, 0.1858], ["Ni", "4c", 0.3461, 0.25, 0.9425], ["Si", "4c", 0.2036, 0.25, 0.6176]], "relaxed_in": "r²SCAN", "starting_structure": "a calculated one from the Open Quantum Materials Database"}, "ground_state": {"method": "r²SCAN", "program": "dft", "energy_above_hull_meV_per_atom": 0, "band_gap_eV": 0.0, "magnetic_order": "none"}, "run_times": {"this_property": ["HSE06 single point with band energies (12 atoms, 108 k-points, bands at 8 k-points): 2.5 min on 16 vCPUs (AMD EPYC)."]}}